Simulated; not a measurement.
{"property": "XPS core-level shifts at a defect", "host": "wurtzite AlN", "formula": "AlN", "space_group": "P6_3mc", "defect": "Ga on a site of Al next to Ge on a site of Al", "symbol": "Ga_Al–Ge_Al(+1)", "charge": 1, "series": ["Core-level shifts of Ga in wurtzite AlN", "Core-level shifts of Ge in wurtzite AlN", "Core-level shifts of the host's atoms around a guest on a site of Al next to Ge on a site of Al in wurtzite AlN"], "method": "Every value is calculated by DFT, and not measured, in the plane-wave PAW program VASP 6.6.1. The cell has 160 sites, on a lattice from r²SCAN in our DFT code, with one mean-value k-point, a cutoff of 410 eV, a finer grid for the density than usual and the PAW files Al_GW, Ga_d_GW, Ge_d_GW and N. The start is the lowest state of this charge in an earlier search of many sites, shapes and spins, in r²SCAN and HSE06. Its relaxation is in the meta-GGA r²SCAN, as a closed shell. That state's bonds, charges and core levels are used to choose at most three atoms, within 5.5 Å of the defect. On that structure, r²SCAN, the screened hybrid HSE06 and the GGA PBEsol give each one's binding energy as the difference of two total energies (ΔSCF), without and with a whole core hole. Its electron leaves the cell, the valence electrons relax, and the atoms and the other core electrons are held. The hole has no spin, and there is no spin–orbit coupling. Such an energy holds a constant of the PAW file, so only its shift is given, from a reference in the same supercell. Our own code aligns each cell with the perfect one by its far atoms' core levels, and takes out the potential of a charged defect's images, as Kumagai and Oba's point charges (Phys. Rev. B 89, 195205) in the crystal's calculated static permittivity. Bader charges are from critic2, with the smooth valence density summed in the whole density's basins, so they can differ from all-electron ones. The warm-ups start from neutral atoms' density, which in a charged cell draws a harmless warning from VASP's mixer (BRMIX).", "definitions": "A positive shift is to a higher binding energy. It's that between two peaks of one sample, with one Fermi level, in the limit of few defects. A defect that moves the Fermi level also moves all the peaks together, which isn't counted. A charged defect's own potential is counted, with no screening by free carriers or by a nearby defect of the other sign. The initial-state part is from the Kohn–Sham core level in the ground state, and the screening part is the rest, which is negative where the electrons screen the hole better than at the reference. The final state is the one that an SCF with a closed shell reached, and there are no satellites, widths or intensities. Few atoms lie beside a dilute defect, so a shift doesn't show that its peak could be seen. A small v is a vacancy.", "lab_check": "This method missed its lab check, whose mark was a mean miss of 25%. On 36 shifts of a host's atom with one or two known bonds changed, r²SCAN's mean miss was 0.63 eV, or 56% of the measured shifts' mean size (59% in HSE06 and 52% in PBEsol). Of the 34 that were measured at 0.3 eV or more, it gave 33 the right sign and 1 almost no shift, but it gave the smaller shift of Si–H in silicon the wrong sign. All are lines of O, C, Si, Ge or As, so no metal's line was checked, and none was measured at a lone defect in a bulk crystal. They are of the same bond at a surface, at an interface or in a film, where its strain, screening and charge differ. Our shift was too large in 13 of the 14 where our defect was charged (mostly O–H), and too small in 15 of the 22 where it was neutral. On 6 shifts between two forms of a guest, mostly in heavily doped or implanted samples, r²SCAN's mean miss was 2.55 eV (89%), with every sign right. Most of that miss is from two shifts in SiO₂ between forms of opposite charge, which it made about 2.5 times too large.", "known_error": "In our tests in r²SCAN, a cell about twice as large moved 35 shifts at 16 charged defects by a mean 0.02 eV (1.5% of their mean size) and at most 0.08, and 12 shifts at 6 neutral ones by a mean 0.04 eV (6%) and at most 0.15, at a deep defect in silicon. A cutoff of 600 eV with harder PAW files for the light elements moved 20 shifts by a mean 0.01 eV (0.7%). Like atoms' core levels in the perfect cells differ by up to 0.04 eV, and mostly by under 0.01, so a shift of under 0.1 eV means little. Searching 61 defects again, with three times the random moves, found a lower state at 7 of their 183 stable charges (4%).", "lines": [{"line": "Ga 2p", "atom": "Ga1", "which": "the defect's own Ga", "neighbours_in_r²SCAN": "4 N at 1.93 to 1.98 Å", "Bader_charge_in_r²SCAN_e": 1.61, "against": "the line of Ga_Al(0) in the same crystal", "shift_eV": {"r²SCAN": 0.57, "HSE06": 0.58, "PBEsol": 0.55}, "agreement_between_methods": "The three methods agree on the sign. They span 0.03 eV, or 5% of their mean size.", "parts_in_r²SCAN_eV": {"initial_state": 0.58, "screening": -0.01}, "alignment_and_images_included_in_r²SCAN_eV": 0.4, "reference_sites_in_r²SCAN": [{"neighbours": "4 N at 1.94 to 1.95 Å", "Bader_charge_e": 1.6}]}, {"line": "Ge 2p", "atom": "Ge2", "which": "the defect's own Ge", "neighbours_in_r²SCAN": "4 N at 1.87 to 1.88 Å", "Bader_charge_in_r²SCAN_e": 2.03, "against": "the line of Ge_Al(+1) in the same crystal", "shift_eV": {"r²SCAN": -0.03, "HSE06": -0.03, "PBEsol": -0.03}, "agreement_between_methods": "The three methods agree that it's within 0.1 eV of zero. They span 0.00 eV.", "parts_in_r²SCAN_eV": {"initial_state": -0.02, "screening": -0.01}, "alignment_and_images_included_in_r²SCAN_eV": 0.0, "reference_sites_in_r²SCAN": [{"neighbours": "4 N at 1.87 to 1.88 Å", "Bader_charge_e": 2.03}]}, {"line": "N 1s", "atom": "N6", "which": "the N whose bonds the defect changes most, or one of several such, which is on or near a site of its own, 1.9 Å from the nearest part of the defect", "neighbours_in_r²SCAN": "1 Ge at 1.88 Å, 2 Al at 1.91 Å and 1 Ga at 1.98 Å", "Bader_charge_in_r²SCAN_e": -1.97, "against": "the line of N in the perfect crystal", "shift_eV": {"r²SCAN": 1.22, "HSE06": 1.25, "PBEsol": 1.21}, "agreement_between_methods": "The three methods agree on the sign. They span 0.04 eV, or 3% of their mean size.", "parts_in_r²SCAN_eV": {"initial_state": 1.52, "screening": -0.3}, "alignment_and_images_included_in_r²SCAN_eV": 0.41, "reference_sites_in_r²SCAN": [{"neighbours": "4 Al at 1.89 to 1.90 Å", "Bader_charge_e": -2.41}]}], "structure_in_r²SCAN": {"shape": "One Ga lies on a 4-fold site of Al, with 4 N at 1.93 to 1.98 Å. One Ge lies on a 4-fold site of Al, with 4 N at 1.87 to 1.88 Å. Those two atoms are 3.12 Å apart.", "largest_force_eV_per_Å": 0.01, "triplet_above_the_closed_shell_at_this_structure_and_k_point_eV": 5.44, "nearest_and_most_shifted_atoms": {"columns": "atom, x, y and z (Å from the defect's middle), Bader charge (e), and initial-state shift (eV; Al 2p, Ga 2p, Ge 2p and N 1s) from its own site in the perfect crystal, or for one of the defect's own atoms from its reference", "rows": ["Ga1 -0.792 0.458 1.262 +1.61 +0.58", "Ge2 0.792 -0.458 -1.262 +2.03 -0.02", "N3 0.788 -2.237 -1.854 -2.14 +1.38", "N4 2.330 0.435 -1.854 -2.14 +1.37", "N5 -0.751 0.434 -1.847 -2.14 +1.42", "N6 0.828 -0.478 0.616 -1.97 +1.52", "N7 -0.763 2.283 0.625 -2.20 +0.66", "N8 -2.357 -0.479 0.624 -2.20 +0.66", "N9 -0.762 0.440 3.197 -2.20 +0.64", "Al10 -2.328 -0.459 3.744 +2.41 +0.30", "Al11 -0.765 2.247 3.745 +2.41 +0.30", "N12 0.788 -0.455 -4.338 -2.41 +0.48", "Al13 0.795 -0.458 3.752 +2.41 +0.33", "Al14 -3.886 0.445 1.239 +2.41 +0.31", "Al15 -2.327 3.145 1.240 +2.41 +0.31", "Al16 2.345 0.444 -3.787 +2.42 +0.52", "Al17 -0.789 -3.159 -1.250 +2.41 +0.56"]}, "references": {"Ga_Al(0)": "One Ga lies on a 4-fold site of Al, with 4 N at 1.94 to 1.95 Å.", "Ge_Al(+1)": "One Ge lies on a 4-fold site of Al, with 4 N at 1.87 to 1.88 Å."}, "primitive_cell_Å": ["3.1071 0.0000 0.0000", "-1.5536 2.6908 0.0000", "0.0000 0.0000 4.9789"], "supercell_matrix": [[-4, 0, 0], [1, -2, 2], [2, 5, 0]], "nearest_image_Å": 12.4}, "run_times": ["r²SCAN relaxation in VASP, with core levels and a triplet's single point, 3 runs (160 atoms): 377 to 936 s each on 16 vCPUs (AMD EPYC, Intel Xeon).", "r²SCAN relaxation of the perfect cell in VASP, with core levels (160 atoms): 212 s on 16 vCPUs (AMD EPYC).", "r²SCAN single point in VASP, and its Bader charges in critic2, 4 runs (160 atoms): 374 to 478 s each on 16 vCPUs (AMD EPYC, Intel Xeon).", "r²SCAN single points without a core hole and with each, in VASP, from a semilocal warm-up, 4 runs (160 atoms): 349 to 761 s each on 16 vCPUs (AMD EPYC, Intel Xeon).", "HSE06 single point without a core hole, in VASP, from a semilocal warm-up, 4 runs (160 atoms): 447 to 840 s each on 16 vCPUs (AMD EPYC, Intel Xeon).", "HSE06 single point with a core hole, in VASP, from a semilocal warm-up, 6 runs (160 atoms): 332 to 1,014 s each on 16 vCPUs (AMD EPYC, Intel Xeon).", "PBEsol single points without a core hole and with each, in VASP, from a semilocal warm-up, 4 runs (160 atoms): 110 to 421 s each on 16 vCPUs (AMD EPYC).", "PBEsol single point without a core hole, in VASP, from a semilocal warm-up (160 atoms): 184 s on 16 vCPUs (AMD EPYC)."]}